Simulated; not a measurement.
{"formula": "Ce4C2Br5", "space_group": "Immm", "property": "magnetic ground state among collinear orders", "method": {"name": "r²SCAN+rVV10", "program": "dft", "known_error": "On compounds of Ce, Yb and the actinides in our tests, it told rightly whether a magnet has a net moment or is an antiferromagnet in 29 of 41, and gave moments to 30 of 43 that have no magnetic order."}, "notes": ["The moments are spins alone, and a site's is that within a sphere whose radius is about 0.4 of its atom's shortest bond.", "A label such as Ce1 counts that element's sites, in the structure's order.", "The polarisation is averaged over about 0.1 eV.", "r²SCAN leaves the 4f electron of trivalent Ce at the Fermi level, which can make an insulator a metal. A partly filled 4f shell has several states in r²SCAN, and a calculation can end in one that is up to 0.1 eV per atom above the lowest.", "Without a U, r²SCAN+rVV10 can turn an insulating oxide or halide with moments into a metal.", "r²SCAN+rVV10 can give a metal moments that are too large, or that the real one lacks, and can choose the wrong order.", "The moment on Ce is the spin alone, without the orbital moment, which opposes the spin and is usually larger."], "caution": "Some of these results are doubtful; see the notes after them.", "structure": {"cell": {"a": 3.927, "b": 8.184, "c": 17.933}, "sites": [["Ce", "4g", 0, 0.2972, 0], ["Ce", "4i", 0, 0, 0.3327], ["C", "4i", 0, 0, 0.4603], ["Br", "2b", 0, 0.5, 0.5], ["Br", "8l", 0, 0.2181, 0.1656]], "relaxed_in": "r²SCAN+rVV10", "starting_structure": "a calculated one from the Materials Project"}, "values": {"magnetic_order": "ferromagnetic", "kind_of_order_is_decided_in_this_method": false, "net_moment_μB_per_formula_unit": 4.54, "magnetisation_T": 0.18, "site_moments_μB": {"Ce1": 0.96, "Ce2": 0.96}, "spin_polarisation_at_fermi_level_percent": 34, "list_of_orders_from_another_structure_or_filling": [{"order": "spins opposed in none of the Ce1–Ce1 pairs at 3.30 Å, all at 3.93 Å, half of the Ce1–Ce2 pairs at 3.95 Å, none of the Ce1–Ce1 pairs at 6.25 Å and half of the Ce1–Ce2 pairs at 6.41 Å", "energy_meV_per_magnetic_atom": -56}, {"order": "spins opposed in all of the Ce1–Ce1 pairs at 3.30 Å, all at 3.93 Å, half of the Ce1–Ce2 pairs at 3.95 Å, none of the Ce1–Ce1 pairs at 6.25 Å and half of the Ce1–Ce2 pairs at 6.41 Å", "energy_meV_per_magnetic_atom": -50}, {"order": "spins opposed in all of the Ce1–Ce1 pairs at 3.30 Å, all at 3.93 Å, half of the Ce1–Ce2 pairs at 3.95 Å, all of the Ce1–Ce1 pairs at 6.25 Å and all of the Ce1–Ce2 pairs at 6.41 Å", "energy_meV_per_magnetic_atom": -37}, {"order": "parallel spins", "energy_meV_per_magnetic_atom": 0}]}, "ground_state": {"method": "r²SCAN+rVV10", "program": "dft", "energy_above_hull_meV_per_atom": 0}, "notes_on_the_results": {"notes": ["By their coarse meshes of k-points, the list's energies can be several meV off.", "One compound that might be among its lowest competing phases, Ce₁₂C₆Br₁₇ (structure by analogy, space group C2/c, with 70 atoms in its primitive cell), went uncalculated, so the energy above the hull may be too low.", "The magnetic order is undecided, since the lowest states are too close to rank with confidence. One of them has a net moment of 2.2 μB per formula unit, and the values are for another. The pairs that Br bridges at over 140° are Ce–Br–Ce at 6.25 Å (180°) and 6.44 Å (162°).", "This is the lowest state found from 19 collinear starts. The list's distances and energies, per Ce, are from rougher runs with fewer k-points, on the structure to which parallel spins first relaxed. With the full k-points, the best other state (spins opposed in none of the Ce1–Ce1 pairs at 3.30 Å, none at 3.93 Å, half of Ce1–Ce2 at 3.95 Å, none of Ce1–Ce1 at 6.25 Å and half of Ce1–Ce2 at 6.41 Å) lies 3.9 meV per Ce higher. The list leaves out further states, from −37 up.", "Parallel spins gain 66 meV per Ce by a distortion that changes the crystal's symmetry, to which an opposed order led, and the comparison allows for that. Much of that gain may come from another filling of the f orbitals, and not from the atoms' moves.", "The list is from before parallel spins gained 66 meV per Ce, so its differences hold much of that gain, and aren't couplings of the spins."]}}